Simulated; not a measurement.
{"formula": "MgRhPdZn", "space_group": "F-43m", "property": "optical response and colour of a metal", "method": {"name": "r²SCAN", "program": "dft", "known_error": "In our tests on 21 metals, its reflectance near 633 nm missed the measured one by 4 percentage points in the median, but by 19 to 28 in copper, TiN and AuAl₂, and in an earlier test by 38 in VN."}, "notes": ["The spectrum is that of independent particles, without local fields or spin–orbit coupling. The free electrons' damping isn't calculated, but taken as 0.1 eV. The transitions between bands are smeared by 0.1 eV, and their lifetimes, which would smooth peaks and dips, are left out.", "A reflectance is a flat surface's at normal incidence, and the colour is that of its mirror reflection in daylight. They and ε are means over polarisations. The film is free-standing and has that mean ε, and the sunlight is AM1.5G. The sphere is far smaller than the wavelength, and a value for a range is a mean over photon energy.", "The lowest plasmon is taken as the first energy at which ε₁ rises through zero with an ε₂ under 2, or under 5 if that zero is sharp. The strongest peak of energy loss can lie far higher. Over 8 eV ε₁ often grazes zero, so the plasmon can be many eV wide, and another zero could have counted. Its energy hasn't been tested against measurement."], "values": {"unscreened_plasma_energy_of_free_electrons_eV": 5.56, "lowest_plasmon_eV": 15.29, "interband_onset_eV": null, "reflectance_percent": {"450 nm": 50, "550 nm": 56, "633 nm": 56, "650 nm": 57}, "permittivity_at_633_nm": {"ε1": -3.6, "ε2": 18}, "interband_ε2": {"0.5 eV": 14, "0.75 eV": 17, "1 eV": 21, "1.25 eV": 24, "1.5 eV": 23, "2 eV": 17, "3 eV": 11, "5 eV": 6.0}, "plasmonic_quality_−ε1/ε2_at_633_nm": 0.21, "colour_CIELAB": {"L*": 79, "a*": -3, "b*": 4, "C*": 5}, "sunlight_absorbed_by_an_opaque_piece_percent": 40, "daylight_through_a_10_nm_film_percent": 26, "absorption_of_a_small_sphere_in_water_um2_per_um3": {"400 to 700 nm": 19, "700 to 1350 nm": 6.1}, "mean_interband_ε2_from_800_to_2500_nm": 20}, "structure": {"cell": {"a": 6.101}, "sites": [["Mg", "4a", 0, 0, 0], ["Rh", "4c", 0.25, 0.25, 0.25], ["Pd", "4d", 0.75, 0.75, 0.75], ["Zn", "4b", 0.5, 0.5, 0.5]], "relaxed_in": "r²SCAN", "starting_structure": "a calculated one from the Open Quantum Materials Database"}, "ground_state": {"method": "r²SCAN", "program": "dft", "energy_above_hull_meV_per_atom": 1, "magnetic_order": "none"}, "notes_on_the_results": {"notes": ["The mean ε₁ first rises through zero at 4.40 eV, but with an ε₂ of 5.9 that is too damped to count as a plasmon. The lowest zero that is sharp, or has little loss, is the plasmon at 15.29 eV.", "Up to 8 eV, the mean ε₂ of the transitions between bands has a local peak of 24 at 1.3 eV. It is already over 1 at 0.3 eV, the lowest energy that is looked at, so no onset is given. A clear window, in which it stays under 1 just above the plasmon, is looked for only where the plasmon lies under 5 eV.", "The absorption of a small sphere of it in water has no strong, clear peak between 0.5 and 5 eV, but rises to 75 μm² per μm³ by 5 eV. The sphere's plasmon needs ε₁ near −3.5 and a small ε₂."]}, "run_times": {"this_property": ["r²SCAN single point with independent-particle optics (4 atoms, 1,024 k-points, 29 empty bands, k·p interpolation between the k-points): 80 s on 4 vCPUs (AMD EPYC)."]}}